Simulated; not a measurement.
{"formula": "PbBi6O12", "space_group": "R-3", "property": "electric field gradients and quadrupole couplings", "method": {"name": "r²SCAN", "program": "dft", "known_error": "In our tests on 74 crystals, none a known magnet or with a U, 83 quadrupole couplings lay typically 10% from the measured ones, but small ones can be far off, and in four salts with nearly degenerate d orbitals Fe's Mössbauer splittings were mostly 1.6 to 3 times too large."}, "notes": ["The gradients are for atoms at rest. Vzz is the tensor's principal value of largest size. A coupling is the size of eQVzz/h, for the isotope's tabulated quadrupole moment Q (Stone, IAEA, INDC(NDS)-0833, 2021, and for Bi arXiv:2503.19488). A site's number counts its element's sites in the structure's order. The gradients are calculated with harder PAW data than usual, which can change the gradients at elements other than Bi by about a tenth.", "Spin–orbit coupling is left out, which can move the gradients at and beside Pb and Bi. In our tests it moved some heavy elements' by next to nothing, and Bi's in Bi₂Se₃ by over half.", "The gradients are those of the magnetic state, whose order, uneven filling of the orbitals or slight distortion can give a site a gradient or an asymmetry that the structure's symmetry forbids. Where it makes a site's atoms differ, the largest is given. An NQR line leaves out the hyperfine field of that order, which would split it.", "The remaining notes are on the crystal's structure and ground state.", "Without a U, r²SCAN can turn an insulating oxide or halide with moments into a metal.", "r²SCAN can give a metal moments that are too large, or that the real one lacks, and can choose the wrong order."], "caution": "Some of these results are doubtful; see the notes after them.", "structure": {"cell": {"a": 10.296, "c": 9.598}, "sites": [["Pb", "3a", 0, 0, 0], ["Bi", "18f", 0.0456, 0.247, 0.6604], ["O", "18f", 0.0374, 0.2064, 0.3837], ["O", "18f", 0.041, 0.1984, 0.8837]], "relaxed_in": "r²SCAN", "starting_structure": "a calculated one from the Alexandria database"}, "values": {"sites": {"Pb": {"Vzz_1e21_V_per_m2": 11.4, "asymmetry": 0.0}, "Bi": {"Vzz_1e21_V_per_m2": 12.6, "asymmetry": 0.82, "Vzz_axis": "at 56° to its shortest bond (to O)", "isotope": "209Bi", "quadrupole_coupling_size_MHz": 128, "highest_NQR_line_MHz": 20.1}, "O1": {"Vzz_1e21_V_per_m2": -5.98, "asymmetry": 0.99, "isotope": "17O", "quadrupole_coupling_size_MHz": 3.7, "highest_NQR_line_MHz": 0.981}, "O2": {"Vzz_1e21_V_per_m2": 7.1, "asymmetry": 0.61, "isotope": "17O", "quadrupole_coupling_size_MHz": 4.39, "highest_NQR_line_MHz": 1.24}}}, "ground_state": {"method": "r²SCAN", "program": "dft", "energy_above_hull_meV_per_atom": 87, "magnetic_order": "ferromagnetic", "kind_of_order_is_decided_in_this_method": false}, "notes_on_the_results": {"notes": ["By Löwdin's projections, Bi's p orbital along the axis of Vzz holds 0.52 electrons, and the two across it 0.55 each on average. These counts move charge from anions to cations, so they compare only between sites with like neighbours, and to about 0.03 electron. In our tests an imbalance of under 0.2 electron followed the gradient poorly.", "At Pb, O1 and O2, a coarser mesh of k-points may change the gradient by up to a quarter, or by 0.04 × 10²¹ V/m² where it is small.", "Where the asymmetry is near 1, Vzz's sign and axis say little.", "The remaining notes are on the crystal's structure and ground state.", "The magnetic order is undecided, since the lowest states are too close to rank with confidence.", "The ground state's Fermi level lies about 0.3 eV below a gap of about 1.9 eV, with 2 holes between them for every 19 atoms.", "By the formula's charges, its Bi has a partly filled s shell, so in the real crystal those ions may split into two valences, and have no moments. In our tests the lowest forms of BaBiO₃, SrBiO₃ and BiO₂ had two Bi sites and no moments."]}, "run_times": {"this_property": ["r²SCAN single point with electric field gradients, 2 runs (19 atoms, spin-polarised, 800 eV cutoff): 1.9 min (325 k-points) and 4.7 min (800 k-points) on 16 vCPUs (Intel Xeon).", "r²SCAN single point (19 atoms, 325 k-points, spin-polarised): 57 s on 16 vCPUs (Intel Xeon).", "Together these used 2.0 vCPU-hours."]}}